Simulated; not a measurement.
{"formula": "Na5V3Cl12", "space_group": "P-62m", "property": "magnetic ordering temperature, exchange couplings and magnons", "method": {"name": "r²SCAN linear response, with a classical Monte Carlo", "program": "The DFT code and UppASD 6.0.2"}, "notes": ["These values belong to the calculated collinear order, which may well not be the real one, and another order would have others.", "The spins are turned slightly, with all the electrons free to relax, and the energy is mapped on E = −Σ J e·e over pairs of unit vectors, so a positive J favours parallel spins.", "The response leaves out the U with which the crystal was relaxed.", "The Curie–Weiss temperature is much rougher than an ordering temperature, and can have the wrong sign where couplings compete.", "A coupling's neighbours are the number of such pairs that an atom of its first site has, on average.", "The remaining notes are on the crystal's structure and ground state.", "r²SCAN+U can choose the wrong magnetic order, or give one to a crystal that really has none."], "caution": "Some of these results are doubtful; see the notes after them.", "values": {"curie_temperature_K": 20, "mean_field_temperature_K": 92, "curie_weiss_temperature_K": 92, "model_keeps_the_order": true, "magnon_bandwidth_meV": 36, "spin_wave_stiffness_meV_Å2": 13, "exchange_stiffness_pJ_per_m": 0.09, "mean_spins_with_what_they_induce_μB": {"V": 2.67}, "chief_couplings": [{"pair": "V–V", "distance_Å": 3.73, "neighbours": 2, "J_meV": 11.8}, {"pair": "V–V", "distance_Å": 6.52, "neighbours": 2, "J_meV": 0.25}, {"pair": "V–V", "distance_Å": 7.45, "neighbours": 2, "J_meV": -0.39}, {"pair": "V–V", "distance_Å": 7.78, "neighbours": 8, "J_meV": 0.01}]}, "structure": {"cell": {"a": 11.654, "c": 3.726}, "sites": [["Na", "2c", "1/3", "2/3", 0], ["Na", "3f", 0.2924, 0, 0], ["V", "3g", 0.677, 0, 0.5], ["Cl", "3f", 0.5389, 0, 0], ["Cl", "3f", 0.8196, 0, 0], ["Cl", "6k", 0.2013, 0.4441, 0.5]], "relaxed_in": "r²SCAN+U (U = 1 eV on V)", "starting_structure": "a guess, made by putting other elements into another crystal's structure, and relaxing or resizing it with learned potentials"}, "ground_state": {"method": "r²SCAN+U", "program": "dft", "energy_above_hull_meV_per_atom": 4, "magnetic_order": "ferromagnetic", "kind_of_order_is_decided_in_this_method": false}, "notes_on_the_results": {"notes": ["An oxide or a halide without a gap is often a false metal, whose couplings can be far from the real crystal's.", "In this calculation it is a metal.", "All of one atom's couplings add up to: V +23.7 meV. The model fades them out between 12 and 24 Å, and each sum is of the faded ones, though the chief couplings are given whole.", "In the model this order is stable against every small turn, so no spiral, canting or other order lies lower.", "The magnons are from linear spin-wave theory without anisotropy. Their stiffness is the geometric mean of three principal values that run from 4.4 to 110 meV Å². The higher magnons would be broadened by the electrons' spin flips.", "The response is on a k-mesh of 325 points, with a smearing of 0.1 eV.", "A metal's distant couplings converge slowly. In our test on 142 metals of up to 16 atoms, by the force theorem, a k-mesh 1.5 times as fine, with the couplings faded out by 36 Å, changed the mean-field temperature by a median 1%. It changed those stiffnesses and magnon speeds that we would give as values by a median 3%, and one in ten by over 14%, and it reversed the order's stability against small turns in 9 of the metals.", "The remaining notes are on the crystal's structure and ground state.", "The magnetic order is undecided, since the lowest states are too close to rank with confidence.", "The crystal comes out as a metal with its U, which suits insulators: a U favours moments, and an order of charges or orbitals that would open a gap can be missed."]}, "run_times": {"this_property": ["r²SCAN single point (20 atoms, 63 k-points, spin-polarised, light settings): 77 s on 4 vCPUs (Intel Xeon).", "r²SCAN single point with exchange couplings (20 atoms, 325 k-points, spin-polarised): 12 min on 16 vCPUs (Intel Xeon).", "UppASD, classical Heisenberg Monte Carlo temperature scan with the model's ground state and spin waves (3 spins and 585 couplings per cell, supercells of some thousands of spins): 1.7 min on 2 vCPUs (AMD EPYC).", "Together these used 3.3 vCPU-hours."]}}